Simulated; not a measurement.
{"series": "Gases splitting across Si–O in amorphous HfSiO₄", "what_changes": "the gas", "about": "These values are gathered from the members' own records, and the series may have further members that aren't given here. A pair of members is compared in the methods that have both. The methods disagree on it if two put it in opposite orders, each by more than any stated margin, and it's otherwise too close to tell if one is within that margin. Signs are counted likewise. A percentage is null where the mean size is within the margin. Agreement between methods doesn't show that they're right.", "quantities": [{"quantity": "the lowest top over the free gas, in eV", "methods_and_checks": ["Plane-wave PAW DFT in VASP 6.6.1, at Γ, in periodic amorphous cells with no surface, which a learned potential quenched or annealed and DFT relaxed. The learned potential PET-MAD searched the bonds, and r²SCAN+rVV10 repeated a few. The other methods are single points at its structures. A molecule H–Y splits across a bond M–X, to give M–Y and X–H. It reacts, with no second one to help it, and energies have no zero-point term. A top is a path's highest saddle, and its barrier counts from the lowest minimum found before it, inside the film. A lowest value is among the few bonds that DFT repeated, and a typical one is a mean over about three near the potential's median. Energies over the free gas include the strain of making room in a cell of fixed volume, which a surface would spare, and which can outweigh the bonds' own energies in a dense film or for a large molecule. At a metal, Y usually ends among several cations, of which M is only one and needn't be the nearest, so a film's different bonds can give much the same products. In a silicate X may have no second Si, so that the reaction there cuts no bridge between two Si. These reactions missed our thin check against measurements: the lowest energies of reaction were about 1.1 eV (530%) too low, the measured ones lay between our lowest and typical ones, and one of three orders was wrong. In small molecules all four functionals put such tops about 0.2 eV (15%) under CCSD(T)'s, so their agreement doesn't bound the error. A typical value is also unsure by about 0.2 eV (11 to 27%), from the choice of bonds. In films with a metal, a harder search moved values by up to 0.4 eV (about half their size), and a large molecule's typical ones by far more."], "members": [{"member": "H₂", "note": "M and X stay bonded.", "r²SCAN+rVV10": 1.46, "r²SCAN": 1.58, "rev-vdW-DF2": 1.44, "PBE0-D3(BJ)": 1.43}, {"member": "NH₃", "note": "M and X stay bonded.", "r²SCAN+rVV10": -0.09, "r²SCAN": 0.21, "rev-vdW-DF2": 0.13, "PBE0-D3(BJ)": -0.1}, {"member": "H₂O", "note": "M and X stay bonded.", "r²SCAN+rVV10": -0.43, "r²SCAN": -0.19, "rev-vdW-DF2": -0.18, "PBE0-D3(BJ)": -0.33}, {"member": "CH₃OH", "note": "Of the 7 bonds studied, the molecule splits at another bond first at 1. M and X stay bonded.", "r²SCAN+rVV10": 0.3, "r²SCAN": 0.75, "rev-vdW-DF2": 0.44, "PBE0-D3(BJ)": 0.39}, {"member": "H₂S", "note": "Of the 6 bonds studied, the molecule splits at another bond first at 2. M and X stay bonded. The path's stretches weren't all joined by saddles' own descents, so it may have a further hump.", "r²SCAN+rVV10": 0.08, "r²SCAN": 0.48, "rev-vdW-DF2": 0.09, "PBE0-D3(BJ)": 0.18}, {"member": "HCl", "note": "None is given, as at a bond that DFT didn't try or didn't finish the potential puts the path 0.9 eV or more under DFT's lowest. Of the 6 bonds studied, the molecule splits at another bond first at 4."}, {"member": "HBr", "note": "Of the 5 bonds studied, the molecule splits at another bond first at 2. M and X stay bonded. The path's stretches weren't all joined by saddles' own descents, so it may have a further hump.", "r²SCAN+rVV10": 0.28, "r²SCAN": 0.67, "rev-vdW-DF2": 0.44, "PBE0-D3(BJ)": 0.26}], "agreement": {"margin": 0.1, "all methods": {"on_each_member's_sign": {"agree": 4, "disagree": 0, "too_close_to_tell": 2}, "on_each_pair's_order": {"agree": 12, "disagree": 0, "too_close_to_tell": 3}}, "r²SCAN against r²SCAN+rVV10": {"on_each_member's_sign": {"agree": 4, "disagree": 0, "too_close_to_tell": 2}, "on_each_pair's_order": {"agree": 14, "disagree": 0, "too_close_to_tell": 1}, "mean_difference": 0.317, "mean_absolute_difference_as_percent_of_the_mean_size": 72.0, "mean_absolute_difference_in_changes_between_members_as_percent_of_their_mean_size": 20.5}, "rev-vdW-DF2 against r²SCAN+rVV10": {"on_each_member's_sign": {"agree": 4, "disagree": 0, "too_close_to_tell": 2}, "on_each_pair's_order": {"agree": 13, "disagree": 0, "too_close_to_tell": 2}, "mean_difference": 0.127, "mean_absolute_difference_as_percent_of_the_mean_size": 30.3, "mean_absolute_difference_in_changes_between_members_as_percent_of_their_mean_size": 18.5}, "PBE0-D3(BJ) against r²SCAN+rVV10": {"on_each_member's_sign": {"agree": 4, "disagree": 0, "too_close_to_tell": 2}, "on_each_pair's_order": {"agree": 13, "disagree": 0, "too_close_to_tell": 2}, "mean_difference": 0.0383, "mean_absolute_difference_as_percent_of_the_mean_size": 13.3, "mean_absolute_difference_in_changes_between_members_as_percent_of_their_mean_size": 10.3}}}, {"quantity": "the barrier at the bond with the lowest top, in eV", "methods_and_checks": ["Plane-wave PAW DFT in VASP 6.6.1, at Γ, in periodic amorphous cells with no surface, which a learned potential quenched or annealed and DFT relaxed. The learned potential PET-MAD searched the bonds, and r²SCAN+rVV10 repeated a few. The other methods are single points at its structures. A molecule H–Y splits across a bond M–X, to give M–Y and X–H. It reacts, with no second one to help it, and energies have no zero-point term. A top is a path's highest saddle, and its barrier counts from the lowest minimum found before it, inside the film. A lowest value is among the few bonds that DFT repeated, and a typical one is a mean over about three near the potential's median. Energies over the free gas include the strain of making room in a cell of fixed volume, which a surface would spare, and which can outweigh the bonds' own energies in a dense film or for a large molecule. At a metal, Y usually ends among several cations, of which M is only one and needn't be the nearest, so a film's different bonds can give much the same products. In a silicate X may have no second Si, so that the reaction there cuts no bridge between two Si. These reactions missed our thin check against measurements: the lowest energies of reaction were about 1.1 eV (530%) too low, the measured ones lay between our lowest and typical ones, and one of three orders was wrong. In small molecules all four functionals put such tops about 0.2 eV (15%) under CCSD(T)'s, so their agreement doesn't bound the error. A typical value is also unsure by about 0.2 eV (11 to 27%), from the choice of bonds. In films with a metal, a harder search moved values by up to 0.4 eV (about half their size), and a large molecule's typical ones by far more."], "members": [{"member": "H₂", "note": "M and X stay bonded.", "r²SCAN+rVV10": 1.27, "r²SCAN": 1.28, "rev-vdW-DF2": 1.17, "PBE0-D3(BJ)": 1.27}, {"member": "NH₃", "note": "M and X stay bonded.", "r²SCAN+rVV10": 1.67, "r²SCAN": 1.68, "rev-vdW-DF2": 1.62, "PBE0-D3(BJ)": 1.68}, {"member": "H₂O", "note": "M and X stay bonded.", "r²SCAN+rVV10": 1.37, "r²SCAN": 1.36, "rev-vdW-DF2": 1.37, "PBE0-D3(BJ)": 1.34}, {"member": "CH₃OH", "note": "Of the 7 bonds studied, the molecule splits at another bond first at 1. M and X stay bonded.", "r²SCAN+rVV10": 1.65, "r²SCAN": 1.61, "rev-vdW-DF2": 1.55, "PBE0-D3(BJ)": 1.58}, {"member": "H₂S", "note": "Of the 6 bonds studied, the molecule splits at another bond first at 2. M and X stay bonded. The path's stretches weren't all joined by saddles' own descents, so it may have a further hump.", "r²SCAN+rVV10": 0.7, "r²SCAN": 0.71, "rev-vdW-DF2": 0.56, "PBE0-D3(BJ)": 0.83}, {"member": "HCl", "note": "None is given, as at a bond that DFT didn't try or didn't finish the potential puts the path 0.9 eV or more under DFT's lowest. Of the 6 bonds studied, the molecule splits at another bond first at 4."}, {"member": "HBr", "note": "Of the 5 bonds studied, the molecule splits at another bond first at 2. It counts from a minimum at which the reaction has already begun. M and X stay bonded. The path's stretches weren't all joined by saddles' own descents, so it may have a further hump.", "r²SCAN+rVV10": 0.55, "r²SCAN": 0.55, "rev-vdW-DF2": 0.45, "PBE0-D3(BJ)": 0.57}], "agreement": {"margin": 0.1, "all methods": {"on_each_member's_sign": {"agree": 6, "disagree": 0}, "on_each_pair's_order": {"agree": 13, "disagree": 0, "too_close_to_tell": 2}}, "r²SCAN against r²SCAN+rVV10": {"on_each_member's_sign": {"agree": 6, "disagree": 0}, "on_each_pair's_order": {"agree": 13, "disagree": 0, "too_close_to_tell": 2}, "mean_difference": -0.00333, "mean_absolute_difference_as_percent_of_the_mean_size": 1.1, "mean_absolute_difference_in_changes_between_members_as_percent_of_their_mean_size": 3.7}, "rev-vdW-DF2 against r²SCAN+rVV10": {"on_each_member's_sign": {"agree": 6, "disagree": 0}, "on_each_pair's_order": {"agree": 13, "disagree": 0, "too_close_to_tell": 2}, "mean_difference": -0.0817, "mean_absolute_difference_as_percent_of_the_mean_size": 6.8, "mean_absolute_difference_in_changes_between_members_as_percent_of_their_mean_size": 9.9}, "PBE0-D3(BJ) against r²SCAN+rVV10": {"on_each_member's_sign": {"agree": 6, "disagree": 0}, "on_each_pair's_order": {"agree": 13, "disagree": 0, "too_close_to_tell": 2}, "mean_difference": 0.01, "mean_absolute_difference_as_percent_of_the_mean_size": 3.6, "mean_absolute_difference_in_changes_between_members_as_percent_of_their_mean_size": 13.6}}}, {"quantity": "the lowest energy of reaction, in eV", "methods_and_checks": ["Plane-wave PAW DFT in VASP 6.6.1, at Γ, in periodic amorphous cells with no surface, which a learned potential quenched or annealed and DFT relaxed. The learned potential PET-MAD searched the bonds, and r²SCAN+rVV10 repeated a few. The other methods are single points at its structures. A molecule H–Y splits across a bond M–X, to give M–Y and X–H. It reacts, with no second one to help it, and energies have no zero-point term. A top is a path's highest saddle, and its barrier counts from the lowest minimum found before it, inside the film. A lowest value is among the few bonds that DFT repeated, and a typical one is a mean over about three near the potential's median. Energies over the free gas include the strain of making room in a cell of fixed volume, which a surface would spare, and which can outweigh the bonds' own energies in a dense film or for a large molecule. At a metal, Y usually ends among several cations, of which M is only one and needn't be the nearest, so a film's different bonds can give much the same products. In a silicate X may have no second Si, so that the reaction there cuts no bridge between two Si. These reactions missed our thin check against measurements: the lowest energies of reaction were about 1.1 eV (530%) too low, the measured ones lay between our lowest and typical ones, and one of three orders was wrong. In small molecules all four functionals put such tops about 0.2 eV (15%) under CCSD(T)'s, so their agreement doesn't bound the error. A typical value is also unsure by about 0.2 eV (11 to 27%), from the choice of bonds. In films with a metal, a harder search moved values by up to 0.4 eV (about half their size), and a large molecule's typical ones by far more."], "members": [{"member": "H₂", "note": "M and X stay bonded.", "r²SCAN+rVV10": 0.2, "r²SCAN": 0.31, "rev-vdW-DF2": 0.26, "PBE0-D3(BJ)": 0.06}, {"member": "NH₃", "r²SCAN+rVV10": -0.66, "r²SCAN": -0.35, "rev-vdW-DF2": -0.54, "PBE0-D3(BJ)": -0.59}, {"member": "H₂O", "r²SCAN+rVV10": -1.01, "r²SCAN": -0.77, "rev-vdW-DF2": -0.8, "PBE0-D3(BJ)": -0.96}, {"member": "CH₃OH", "r²SCAN+rVV10": -1.06, "r²SCAN": -0.59, "rev-vdW-DF2": -0.76, "PBE0-D3(BJ)": -0.93}, {"member": "H₂S", "note": "M and X stay bonded.", "r²SCAN+rVV10": -0.25, "r²SCAN": 0.15, "rev-vdW-DF2": -0.11, "PBE0-D3(BJ)": -0.4}, {"member": "HCl", "note": "M and X stay bonded.", "r²SCAN+rVV10": -0.64, "r²SCAN": -0.3, "rev-vdW-DF2": -0.48, "PBE0-D3(BJ)": -0.69}, {"member": "HBr", "note": "M and X stay bonded.", "r²SCAN+rVV10": -0.48, "r²SCAN": -0.08, "rev-vdW-DF2": -0.31, "PBE0-D3(BJ)": -0.59}], "agreement": {"margin": 0.1, "all methods": {"on_each_member's_sign": {"agree": 4, "disagree": 1, "too_close_to_tell": 2}, "on_each_pair's_order": {"agree": 17, "disagree": 0, "too_close_to_tell": 4}}, "r²SCAN against r²SCAN+rVV10": {"on_each_member's_sign": {"agree": 5, "disagree": 1, "too_close_to_tell": 1}, "on_each_pair's_order": {"agree": 19, "disagree": 0, "too_close_to_tell": 2}, "mean_difference": 0.324, "mean_absolute_difference_as_percent_of_the_mean_size": 52.8, "mean_absolute_difference_in_changes_between_members_as_percent_of_their_mean_size": 27.2}, "rev-vdW-DF2 against r²SCAN+rVV10": {"on_each_member's_sign": {"agree": 7, "disagree": 0}, "on_each_pair's_order": {"agree": 19, "disagree": 0, "too_close_to_tell": 2}, "mean_difference": 0.166, "mean_absolute_difference_as_percent_of_the_mean_size": 27.0, "mean_absolute_difference_in_changes_between_members_as_percent_of_their_mean_size": 17.0}, "PBE0-D3(BJ) against r²SCAN+rVV10": {"on_each_member's_sign": {"agree": 6, "disagree": 0, "too_close_to_tell": 1}, "on_each_pair's_order": {"agree": 17, "disagree": 0, "too_close_to_tell": 4}, "mean_difference": -0.0286, "mean_absolute_difference_as_percent_of_the_mean_size": 16.3, "mean_absolute_difference_in_changes_between_members_as_percent_of_their_mean_size": 25.9}}}, {"quantity": "a typical top over the free gas, in eV", "methods_and_checks": ["Plane-wave PAW DFT in VASP 6.6.1, at Γ, in periodic amorphous cells with no surface, which a learned potential quenched or annealed and DFT relaxed. The learned potential PET-MAD searched the bonds, and r²SCAN+rVV10 repeated a few. The other methods are single points at its structures. A molecule H–Y splits across a bond M–X, to give M–Y and X–H. It reacts, with no second one to help it, and energies have no zero-point term. A top is a path's highest saddle, and its barrier counts from the lowest minimum found before it, inside the film. A lowest value is among the few bonds that DFT repeated, and a typical one is a mean over about three near the potential's median. Energies over the free gas include the strain of making room in a cell of fixed volume, which a surface would spare, and which can outweigh the bonds' own energies in a dense film or for a large molecule. At a metal, Y usually ends among several cations, of which M is only one and needn't be the nearest, so a film's different bonds can give much the same products. In a silicate X may have no second Si, so that the reaction there cuts no bridge between two Si. These reactions missed our thin check against measurements: the lowest energies of reaction were about 1.1 eV (530%) too low, the measured ones lay between our lowest and typical ones, and one of three orders was wrong. In small molecules all four functionals put such tops about 0.2 eV (15%) under CCSD(T)'s, so their agreement doesn't bound the error. A typical value is also unsure by about 0.2 eV (11 to 27%), from the choice of bonds. In films with a metal, a harder search moved values by up to 0.4 eV (about half their size), and a large molecule's typical ones by far more."], "members": [{"member": "H₂", "note": "It's over 3 bonds. M and X stay bonded at 1 of them. A doubt at one of them: The path's stretches weren't all joined by saddles' own descents, so it may have a further hump. A doubt at one of them: The path's stretches weren't all joined by saddles' own descents, so it may have a further hump.", "r²SCAN+rVV10": 2.56, "r²SCAN": 2.69, "rev-vdW-DF2": 2.51, "PBE0-D3(BJ)": 2.55}, {"member": "NH₃", "note": "It's over 3 bonds. M and X stay bonded at 1 of them. A doubt at one of them: The path's stretches weren't all joined by saddles' own descents, so it may have a further hump. A doubt at one of them: The path's own end is only 0.06 eV under its top, so the way on to the products' lowest form may pass higher.", "r²SCAN+rVV10": 1.49, "r²SCAN": 1.81, "rev-vdW-DF2": 1.58, "PBE0-D3(BJ)": 1.53}, {"member": "H₂O", "note": "It's over 3 bonds. M and X stay bonded at 1 of them.", "r²SCAN+rVV10": 1.31, "r²SCAN": 1.55, "rev-vdW-DF2": 1.35, "PBE0-D3(BJ)": 1.45}, {"member": "CH₃OH", "note": "It's over 3 bonds. M and X stay bonded at 1 of them. A doubt at one of them: The path's stretches weren't all joined by saddles' own descents, so it may have a further hump. A doubt at one of them: The path's stretches weren't all joined by saddles' own descents, so it may have a further hump.", "r²SCAN+rVV10": 1.77, "r²SCAN": 2.26, "rev-vdW-DF2": 1.95, "PBE0-D3(BJ)": 1.87}, {"member": "H₂S", "note": "It's over 2 bonds. Of the 3 typical bonds studied, the molecule splits at another bond first at 1. A doubt at one of them: The path's own end is only 0.10 eV under its top, so the way on to the products' lowest form may pass higher.", "r²SCAN+rVV10": 2.25, "r²SCAN": 2.66, "rev-vdW-DF2": 2.24, "PBE0-D3(BJ)": 2.17}, {"member": "HCl", "note": "It's over 2 bonds. The potential found a path of this reaction's own at only 7 of 24 random bonds. Of the 3 typical bonds studied, the molecule splits at another bond first at 1. M and X stay bonded at 1 of them.", "r²SCAN+rVV10": 2.2, "r²SCAN": 2.58, "rev-vdW-DF2": 2.27, "PBE0-D3(BJ)": 2.21}, {"member": "HBr", "note": "Of the 3 typical bonds studied, the molecule splits at another bond first at 2."}], "agreement": {"margin": 0.1, "all methods": {"on_each_member's_sign": {"agree": 6, "disagree": 0}, "on_each_pair's_order": {"agree": 12, "disagree": 0, "too_close_to_tell": 3}}, "r²SCAN against r²SCAN+rVV10": {"on_each_member's_sign": {"agree": 6, "disagree": 0}, "on_each_pair's_order": {"agree": 13, "disagree": 0, "too_close_to_tell": 2}, "mean_difference": 0.328, "mean_absolute_difference_as_percent_of_the_mean_size": 17.0, "mean_absolute_difference_in_changes_between_members_as_percent_of_their_mean_size": 26.5}, "rev-vdW-DF2 against r²SCAN+rVV10": {"on_each_member's_sign": {"agree": 6, "disagree": 0}, "on_each_pair's_order": {"agree": 14, "disagree": 0, "too_close_to_tell": 1}, "mean_difference": 0.0533, "mean_absolute_difference_as_percent_of_the_mean_size": 3.8, "mean_absolute_difference_in_changes_between_members_as_percent_of_their_mean_size": 16.5}, "PBE0-D3(BJ) against r²SCAN+rVV10": {"on_each_member's_sign": {"agree": 6, "disagree": 0}, "on_each_pair's_order": {"agree": 13, "disagree": 0, "too_close_to_tell": 2}, "mean_difference": 0.0333, "mean_absolute_difference_as_percent_of_the_mean_size": 3.3, "mean_absolute_difference_in_changes_between_members_as_percent_of_their_mean_size": 16.3}}}, {"quantity": "a typical barrier, in eV", "methods_and_checks": ["Plane-wave PAW DFT in VASP 6.6.1, at Γ, in periodic amorphous cells with no surface, which a learned potential quenched or annealed and DFT relaxed. The learned potential PET-MAD searched the bonds, and r²SCAN+rVV10 repeated a few. The other methods are single points at its structures. A molecule H–Y splits across a bond M–X, to give M–Y and X–H. It reacts, with no second one to help it, and energies have no zero-point term. A top is a path's highest saddle, and its barrier counts from the lowest minimum found before it, inside the film. A lowest value is among the few bonds that DFT repeated, and a typical one is a mean over about three near the potential's median. Energies over the free gas include the strain of making room in a cell of fixed volume, which a surface would spare, and which can outweigh the bonds' own energies in a dense film or for a large molecule. At a metal, Y usually ends among several cations, of which M is only one and needn't be the nearest, so a film's different bonds can give much the same products. In a silicate X may have no second Si, so that the reaction there cuts no bridge between two Si. These reactions missed our thin check against measurements: the lowest energies of reaction were about 1.1 eV (530%) too low, the measured ones lay between our lowest and typical ones, and one of three orders was wrong. In small molecules all four functionals put such tops about 0.2 eV (15%) under CCSD(T)'s, so their agreement doesn't bound the error. A typical value is also unsure by about 0.2 eV (11 to 27%), from the choice of bonds. In films with a metal, a harder search moved values by up to 0.4 eV (about half their size), and a large molecule's typical ones by far more."], "members": [{"member": "H₂", "note": "It's over 3 bonds. M and X stay bonded at 1 of them. A doubt at one of them: The path's stretches weren't all joined by saddles' own descents, so it may have a further hump. A doubt at one of them: The path's stretches weren't all joined by saddles' own descents, so it may have a further hump.", "r²SCAN+rVV10": 2.63, "r²SCAN": 2.65, "rev-vdW-DF2": 2.55, "PBE0-D3(BJ)": 2.65}, {"member": "NH₃", "note": "It's over 3 bonds. M and X stay bonded at 1 of them. A doubt at one of them: The path's stretches weren't all joined by saddles' own descents, so it may have a further hump. A doubt at one of them: The path's own end is only 0.06 eV under its top, so the way on to the products' lowest form may pass higher.", "r²SCAN+rVV10": 2.49, "r²SCAN": 2.49, "rev-vdW-DF2": 2.4, "PBE0-D3(BJ)": 2.46}, {"member": "H₂O", "note": "It's over 3 bonds. M and X stay bonded at 1 of them.", "r²SCAN+rVV10": 1.89, "r²SCAN": 1.88, "rev-vdW-DF2": 1.77, "PBE0-D3(BJ)": 1.89}, {"member": "CH₃OH", "note": "It's over 3 bonds. M and X stay bonded at 1 of them. A doubt at one of them: The path's stretches weren't all joined by saddles' own descents, so it may have a further hump. A doubt at one of them: The path's stretches weren't all joined by saddles' own descents, so it may have a further hump.", "r²SCAN+rVV10": 1.69, "r²SCAN": 1.69, "rev-vdW-DF2": 1.6, "PBE0-D3(BJ)": 1.67}, {"member": "H₂S", "note": "It's over 2 bonds. Of the 3 typical bonds studied, the molecule splits at another bond first at 1. A doubt at one of them: The path's own end is only 0.10 eV under its top, so the way on to the products' lowest form may pass higher.", "r²SCAN+rVV10": 2.27, "r²SCAN": 2.27, "rev-vdW-DF2": 2.12, "PBE0-D3(BJ)": 2.23}, {"member": "HCl", "note": "It's over 2 bonds. The potential found a path of this reaction's own at only 7 of 24 random bonds. Of the 3 typical bonds studied, the molecule splits at another bond first at 1. M and X stay bonded at 1 of them.", "r²SCAN+rVV10": 1.3, "r²SCAN": 1.31, "rev-vdW-DF2": 1.21, "PBE0-D3(BJ)": 1.3}, {"member": "HBr", "note": "Of the 3 typical bonds studied, the molecule splits at another bond first at 2."}], "agreement": {"margin": 0.1, "all methods": {"on_each_member's_sign": {"agree": 6, "disagree": 0}, "on_each_pair's_order": {"agree": 15, "disagree": 0}}, "r²SCAN against r²SCAN+rVV10": {"on_each_member's_sign": {"agree": 6, "disagree": 0}, "on_each_pair's_order": {"agree": 15, "disagree": 0}, "mean_difference": 0.00333, "mean_absolute_difference_as_percent_of_the_mean_size": 0.3, "mean_absolute_difference_in_changes_between_members_as_percent_of_their_mean_size": 1.9}, "rev-vdW-DF2 against r²SCAN+rVV10": {"on_each_member's_sign": {"agree": 6, "disagree": 0}, "on_each_pair's_order": {"agree": 15, "disagree": 0}, "mean_difference": -0.103, "mean_absolute_difference_as_percent_of_the_mean_size": 5.1, "mean_absolute_difference_in_changes_between_members_as_percent_of_their_mean_size": 4.7}, "PBE0-D3(BJ) against r²SCAN+rVV10": {"on_each_member's_sign": {"agree": 6, "disagree": 0}, "on_each_pair's_order": {"agree": 15, "disagree": 0}, "mean_difference": -0.0117, "mean_absolute_difference_as_percent_of_the_mean_size": 0.9, "mean_absolute_difference_in_changes_between_members_as_percent_of_their_mean_size": 4.3}}}, {"quantity": "a typical energy of reaction, in eV", "methods_and_checks": ["Plane-wave PAW DFT in VASP 6.6.1, at Γ, in periodic amorphous cells with no surface, which a learned potential quenched or annealed and DFT relaxed. The learned potential PET-MAD searched the bonds, and r²SCAN+rVV10 repeated a few. The other methods are single points at its structures. A molecule H–Y splits across a bond M–X, to give M–Y and X–H. It reacts, with no second one to help it, and energies have no zero-point term. A top is a path's highest saddle, and its barrier counts from the lowest minimum found before it, inside the film. A lowest value is among the few bonds that DFT repeated, and a typical one is a mean over about three near the potential's median. Energies over the free gas include the strain of making room in a cell of fixed volume, which a surface would spare, and which can outweigh the bonds' own energies in a dense film or for a large molecule. At a metal, Y usually ends among several cations, of which M is only one and needn't be the nearest, so a film's different bonds can give much the same products. In a silicate X may have no second Si, so that the reaction there cuts no bridge between two Si. These reactions missed our thin check against measurements: the lowest energies of reaction were about 1.1 eV (530%) too low, the measured ones lay between our lowest and typical ones, and one of three orders was wrong. In small molecules all four functionals put such tops about 0.2 eV (15%) under CCSD(T)'s, so their agreement doesn't bound the error. A typical value is also unsure by about 0.2 eV (11 to 27%), from the choice of bonds. In films with a metal, a harder search moved values by up to 0.4 eV (about half their size), and a large molecule's typical ones by far more."], "members": [{"member": "H₂", "note": "It's over 3 bonds. M and X stay bonded at 1 of them.", "r²SCAN+rVV10": 1.5, "r²SCAN": 1.62, "rev-vdW-DF2": 1.45, "PBE0-D3(BJ)": 1.42}, {"member": "NH₃", "note": "It's over 3 bonds. M and X stay bonded at 1 of them. ", "r²SCAN+rVV10": 0.14, "r²SCAN": 0.46, "rev-vdW-DF2": 0.22, "PBE0-D3(BJ)": 0.19}, {"member": "H₂O", "note": "It's over 3 bonds. M and X stay bonded at 1 of them.", "r²SCAN+rVV10": 0.12, "r²SCAN": 0.37, "rev-vdW-DF2": 0.26, "PBE0-D3(BJ)": 0.22}, {"member": "CH₃OH", "note": "It's over 3 bonds. M and X stay bonded at 1 of them.", "r²SCAN+rVV10": 0.73, "r²SCAN": 1.22, "rev-vdW-DF2": 0.96, "PBE0-D3(BJ)": 0.8}, {"member": "H₂S", "note": "It's over 3 bonds.", "r²SCAN+rVV10": 1.32, "r²SCAN": 1.74, "rev-vdW-DF2": 1.35, "PBE0-D3(BJ)": 1.24}, {"member": "HCl", "note": "It's over 3 bonds. The potential found a path of this reaction's own at only 7 of 24 random bonds. M and X stay bonded at 1 of them.", "r²SCAN+rVV10": 1.12, "r²SCAN": 1.49, "rev-vdW-DF2": 1.21, "PBE0-D3(BJ)": 1.14}, {"member": "HBr", "note": "It's over 3 bonds. The potential found a path of this reaction's own at only 9 of 24 random bonds. M and X stay bonded at 1 of them.", "r²SCAN+rVV10": 1.02, "r²SCAN": 1.45, "rev-vdW-DF2": 1.05, "PBE0-D3(BJ)": 1.01}], "agreement": {"margin": 0.1, "all methods": {"on_each_member's_sign": {"agree": 7, "disagree": 0}, "on_each_pair's_order": {"agree": 16, "disagree": 1, "too_close_to_tell": 4}}, "r²SCAN against r²SCAN+rVV10": {"on_each_member's_sign": {"agree": 7, "disagree": 0}, "on_each_pair's_order": {"agree": 18, "disagree": 1, "too_close_to_tell": 2}, "mean_difference": 0.343, "mean_absolute_difference_as_percent_of_the_mean_size": 40.3, "mean_absolute_difference_in_changes_between_members_as_percent_of_their_mean_size": 22.8}, "rev-vdW-DF2 against r²SCAN+rVV10": {"on_each_member's_sign": {"agree": 7, "disagree": 0}, "on_each_pair's_order": {"agree": 17, "disagree": 0, "too_close_to_tell": 4}, "mean_difference": 0.0786, "mean_absolute_difference_as_percent_of_the_mean_size": 10.9, "mean_absolute_difference_in_changes_between_members_as_percent_of_their_mean_size": 16.3}, "PBE0-D3(BJ) against r²SCAN+rVV10": {"on_each_member's_sign": {"agree": 7, "disagree": 0}, "on_each_pair's_order": {"agree": 18, "disagree": 0, "too_close_to_tell": 3}, "mean_difference": 0.01, "mean_absolute_difference_as_percent_of_the_mean_size": 6.9, "mean_absolute_difference_in_changes_between_members_as_percent_of_their_mean_size": 13.1}}}]}